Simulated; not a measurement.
{"formula": "ScVO4", "space_group": "P2_1/c", "property": "spin–orbit splittings at the band edges", "method": {"name": "r²SCAN with spin–orbit coupling", "program": "dft", "known_error": "In our tests on 11 semiconductors with no atom heavier than tellurium, r²SCAN's split-off energies were typically 5% under the measured ones (in Carrier and Wei, arXiv:cond-mat/0403409), while its gaps are usually too narrow, and its spin splittings have had only one test against measurement (Sakano et al., arXiv:1205.3005)."}, "notes": ["The bands, and so the gap, were made self-consistent with spin–orbit coupling, with no atom moved.", "The crystal has an inversion, which with time reversal keeps every level twofold, so no band's spins are split.", "Coordinates of k are in the reciprocal axes of the conventional cell.", "The remaining notes are on the crystal's structure and ground state.", "The gap in r²SCAN is typically 20 to 30% too narrow, by our tests."], "structure": {"cell": {"a": 5.491, "b": 4.691, "c": 5.445, "beta": 113.04}, "sites": [["Sc", "2a", 0, 0, 0], ["V", "2d", 0.5, 0, 0.5], ["O", "4e", 0.1785, 0.1695, 0.3805], ["O", "4e", 0.3731, 0.7085, 0.6845]], "relaxed_in": "r²SCAN", "starting_structure": "a calculated one from the Alexandria database"}, "values": {"r²SCAN_gap_without_the_coupling_eV": 1.31, "r²SCAN_gap_with_the_coupling_eV": 1.3, "valence_top_at": "near k = (0.09, 0.12, −0.12)", "conduction_bottom_at": "zone-boundary point k = (0.5, 0, 0)", "valence_spin_splitting_meV": 0, "valence_spin_splitting_coefficient_α_eV_Å": 0, "conduction_spin_splitting_meV": 0, "conduction_spin_splitting_coefficient_α_eV_Å": 0}, "measured": ["Measured on ScVO4 (I41/amd): optical gap 3.49 eV (77 K, lowest band of the luminescence excitation spectrum)."], "ground_state": {"method": "r²SCAN", "program": "dft", "energy_above_hull_meV_per_atom": 136, "magnetic_order": "none"}, "notes_on_the_results": {"notes": ["Without the coupling, neither edge is a threefold level that lies clear of the other bands, so no split-off energy is given.", "The remaining notes are on the crystal's structure and ground state.", "The crystal lies 136 meV per atom above another structure of this formula, a measured one (COD 4501809) in space group I4_1/amd."]}, "run_times": {"this_property": ["r²SCAN+SOC single point with band energies (12 atoms, 72 k-points, with a search for the band edges over many further k-points): 9 s on 16 vCPUs (AMD EPYC)."]}}